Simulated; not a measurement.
{"formula": "SrAg2SnSe4", "space_group": "I222", "property": "refractive index and optical absorption", "method": {"name": "r²SCAN+rVV10 by independent particles, moved to HSE06's gap, without excitons, local fields, phonons or spin–orbit coupling", "program": "dft", "known_error": "In our tests on 54 crystals with direct gaps over 1.2 eV, it missed the refractive index measured below the gap by 3% on average, while Abbe numbers were about a quarter too high, and absorption near the edge was often only half the measured."}, "notes": ["The onsets share the error of HSE06's gap. In our tests on 80 compounds of Cu or Ag, HSE06 missed the measured gap by 0.35 eV on average, and was usually too narrow.", "Coordinates of k are in the reciprocal axes of the conventional cell.", "The remaining notes are on the crystal's structure and ground state.", "r²SCAN+rVV10 puts Cu's and Ag's filled d levels too high, so such a compound's gap is typically 0.6 to 1.1 eV too narrow, and can close."], "caution": "Some of these results are doubtful; see the notes after them.", "structure": {"cell": {"a": 7.175, "b": 7.374, "c": 8.004}, "sites": [["Ag", "4i", 0, 0, 0.316], ["Sr", "2b", 0.5, 0, 0], ["Sn", "2d", 0, 0.5, 0], ["Se", "8k", 0.2046, 0.2999, 0.1806]], "relaxed_in": "r²SCAN+rVV10", "starting_structure": "a calculated one, made by putting other elements into a structure from the Materials Project or the Crystallography Open Database and relaxing it with the learned potential PET-OMat"}, "values": {"refractive_index_at_long_wavelengths": 2.73, "electronic_permittivity": 7.45, "refractive_index_at_589_nm": 3.13, "refractive_index_at_589_nm_by_polarisation": {"along a": 3.24, "along b": 3.3, "along c": 2.83}, "birefringence_at_long_wavelengths": 0.28, "birefringence_at_589_nm": 0.462, "abbe_number": null, "onset_of_direct_absorption_at_1_per_μm_eV": 1.76, "onset_above_band_gap_eV": 1.16, "onset_of_direct_absorption_at_10_per_μm_eV": 2.5, "direct_absorption_at_589_nm_per_μm": 2.7, "efficiency_of_an_ideal_solar_cell_0.5_μm_thick_by_direct_absorption_percent": 7.5}, "ground_state": {"method": "r²SCAN+rVV10", "program": "dft", "energy_above_hull_meV_per_atom": 10, "magnetic_order": "none"}, "notes_on_the_results": {"notes": ["Every transition is moved up by 0.53 eV, which makes the least direct gap 1.02 eV, as in HSE06. The band gap in HSE06 is 0.61 eV, and without phonons nothing is absorbed between the two.", "The transition across r²SCAN+rVV10's least direct gap, at the zone-boundary point k = (0, 0, 1), is weak: its Kane energy 2|p|²/m is 0.04 eV, as a mean over polarisations (0.00 along a, 0.00 along b and 0.13 along c). The first transition at that point whose mean Kane energy is 1 eV or more lies 1.52 eV higher.", "Direct absorption that is under 1 per μm, but can still matter in a thick piece, begins at the least direct gap of 1.02 eV.", "Some polarisation reaches 1 per μm at 1.55 eV, and at 2.08 eV all of them do, a spread of 0.53 eV. By axis, it is first reached at 1.55 eV along a, 1.93 eV along b and 2.08 eV along c.", "Up to 8 eV, the mean ε₂, smoothed, has peaks of 9.0 at 3.4 eV, 8.1 at 4.5 eV and 8.7 at 5.9 eV.", "Light of 589 nm lies above the direct gap, so the index there is the real part of a complex one, which we haven't tested and which can change fast with the wavelength. The mean index rises by 0.3416 from 656 to 486 nm, for an Abbe number of 6.2, which doesn't count, since the crystal absorbs at or near those wavelengths.", "Sunlight (AM1.5G) offers 62.0 mA/cm² above the band gap of 0.61 eV, of which a film 500 nm thick on a mirror, with no reflection at its front, absorbs 25.9 by direct transitions. With only the radiative loss of a perfect absorber with that gap, a film's efficiency would be 7.5%. With so indirect a gap a real film also absorbs with a phonon's help, as silicon does, and could be far more efficient. That is as uncertain as the absorption near the edge.", "The shift exceeds the gap that it corrects, so the strength of the absorption near the edge is uncertain."]}, "run_times": {"this_property": ["HSE06 single point with band energies (8 atoms, 4×4×4 k-mesh, bands at 1 k-point): 84 s on 16 vCPUs (Intel Xeon).", "HSE06 single point (8 atoms, 4×4×4 k-mesh): 29 s on 16 vCPUs (AMD EPYC).", "r²SCAN+rVV10 single point with independent-particle optics, 2 runs (8 atoms, 192 k-points): 40 s (1 k-point for the optics, 16 empty bands) and 9.6 min (44 empty bands) on 4 vCPUs (AMD EPYC).", "Together these used 71 vCPU-minutes."]}}